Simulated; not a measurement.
{"formula": "C26H34Br2N2", "space_group": "P-1", "property": "Bader charges", "method": {"name": "r²SCAN+rVV10, with Bader's analysis of the density", "program": "our DFT code", "known_error": "In our tests on over 100 crystals, our DFT code's and VASP's mean charges of an element differed by 0.01 e in the median, and by about 0.3 e at most, in perchlorates, where our DFT code's match a calculation with all the electrons."}, "notes": ["Sites are numbered by element in the order of the structure's list, and are given only where an element's atoms differ by 0.05 e or more.", "A Bader charge is not an oxidation state: in a salt it's usually smaller, and in an alloy it also counts how the atoms share the space.", "Our own script averages the atoms' charges, and gives any maximum of the density on a bond between two like atoms of a non-metal or metalloid to those atoms.", "The remaining notes are on the crystal's structure and ground state.", "In a crystal of molecules, the gap in r²SCAN+rVV10 was typically 35 to 45% narrower than by G₀W₀ in our tests."], "values": {"mean_charges_e": {"C": 0.05, "H": 0.03, "N": -1.08, "Br": -0.11}, "charges_of_unlike_sites_e": {"C1": 0.39, "C2": -0.05, "C3": 0.02, "C4": 0.03, "C5": 0.0, "C6": -0.02, "C7": 0.38, "C8": 0.01, "C9": 0.02, "C10": 0.02, "C11": -0.05, "C12": -0.13, "C13": 0.0, "H1": -0.03, "H2": -0.02, "H3": 0.08, "H4": 0.01, "H5": 0.06, "H6": 0.0, "H7": -0.01, "H8": 0.35, "H9": -0.02, "H10": -0.02, "H11": 0.01, "H12": 0.0, "H13": 0.08, "H14": 0.0, "H15": -0.01, "H16": 0.0, "H17": 0.09}, "mean_basin_volumes_Å3": {"C": 9.2, "H": 6.8, "N": 12.1, "Br": 38.2}}, "structure": {"cell": {"a": 5.827, "b": 9.838, "c": 10.09, "alpha": 92.92, "beta": 92.54, "gamma": 95.75}, "sites": [["C", "2i", 0.0051, 0.4553, 0.4353], ["C", "2i", 0.0292, 0.547, 0.2069], ["C", "2i", 0.0569, 0.9305, 0.8229], ["C", "2i", 0.0829, 0.957, 0.2249], ["C", "2i", 0.0911, 0.8267, 0.7098], ["C", "2i", 0.1339, 0.533, 0.3315], ["C", "2i", 0.1403, 0.2353, 0.356], ["C", "2i", 0.1489, 0.6136, 0.1086], ["C", "2i", 0.2785, 0.1223, 0.4048], ["C", "2i", 0.3126, 0.0166, 0.2932], ["C", "2i", 0.3614, 0.5903, 0.3576], ["C", "2i", 0.3766, 0.6652, 0.1364], ["C", "2i", 0.4839, 0.6567, 0.2607], ["H", "2i", 0.0179, 0.1034, 0.7049], ["H", "2i", 0.0343, 0.1223, 0.0984], ["H", "2i", 0.0652, 0.6251, 0.0126], ["H", "2i", 0.1124, 0.8865, 0.1417], ["H", "2i", 0.1489, 0.4951, 0.8145], ["H", "2i", 0.1743, 0.5705, 0.604], ["H", "2i", 0.1908, 0.7467, 0.7467], ["H", "2i", 0.0336, 0.2865, 0.5392], ["H", "2i", 0.1928, 0.8773, 0.6337], ["H", "2i", 0.1853, 0.0716, 0.4842], ["H", "2i", 0.2235, 0.9744, 0.8683], ["H", "2i", 0.2396, 0.2894, 0.281], ["H", "2i", 0.3397, 0.2996, 0.7175], ["H", "2i", 0.4075, 0.9352, 0.3315], ["H", "2i", 0.4207, 0.0658, 0.2193], ["H", "2i", 0.4446, 0.1681, 0.4497], ["H", "2i", 0.4491, 0.5842, 0.4538], ["N", "2i", 0.1213, 0.3349, 0.4671], ["Br", "2i", 0.454, 0.2498, 0.9994]], "relaxed_in": "r²SCAN+rVV10", "starting_structure": "a measured one from the Crystallography Open Database"}, "ground_state": {"method": "r²SCAN+rVV10", "program": "our DFT code", "energy_above_hull_meV_per_atom": 160, "magnetic_order": "none"}, "notes_on_the_results": {"notes": ["The remaining notes are on the crystal's structure and ground state.", "Its volume ends 5% smaller than in the measured structure from which it began. The calculation leaves out thermal and zero-point expansion."]}, "run_times": {"this_property": ["Our DFT code, r²SCAN+rVV10 single point with Bader charges (64 atoms, 80 k-points): 30 s on 16 vCPUs (AMD EPYC)."]}}